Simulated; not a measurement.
{"formula": "Gd2HfO5", "space_group": "C2/c", "property": "lattice thermal conductivity", "of": {"temperature_K": 600}, "method": {"name": "the phonons' Boltzmann equation with three-phonon, four-phonon and isotope scattering but none by spins, and wave-like tunnelling between branches, on forces from r²SCAN", "program": "The DFT code, phono3py 4.13 and FourPhonon 1.3, with our own scripts for the force constants", "known_error": "In our test of r²SCAN near 300 K on 7 crystals with such strongly damped phonons, it was typically a factor of 1.4 from the measured value, and mostly too low. None of those was a metal or a magnet, or held hydrogen."}, "notes": ["The crystal is taken as perfectly ordered, and any mixing of its elements on one kind of site, as in a solid solution, would usually lower the conductivity, and greatly if their masses differ widely.", "The conductivity is a mean over directions, for the perfect lattice as it is at 0 K, whether or not that survives to this temperature.", "The force constants were fitted to the forces in 86 randomly displaced supercells, with Born charges found by perturbation theory with PBEsol, on the crystal as relaxed in that.", "The forces are those of the antiferromagnetic state that was calculated, at 0 K. Heat that the spins carry is left out, and so is their scattering of phonons. That scattering would lower the lattice's part, above all where the spins are disordered. In our test at 300 K, MnF₂, MnO and MnTe, and NiO and Fe₂O₃ with a U, came out at 0.7 to 1.4 times their measured conductivities, but Cr₂O₃ at 3.4 times.", "The strongest bonds set the cubic forces' share, which says little of a loosely held atom.", "The carriers' medians are weighted by the heat that each mode carries, and that of the free path needn't be the product of the other two. These medians follow whichever modes still carry the heat, so more scattering can raise them.", "Branches are counted from the lowest at each wavevector.", "The phonons' mesh has 378 wavevectors, and a listed mode's share of the heat is that of all its equivalent wavevectors together. The modes nearest Γ also stand for the longer waves that the mesh misses, so their shares, and those of the lowest frequencies, depend on the mesh. The four-phonon rates are sampled at random, so the lifetime and share of a mode that is scattered mostly that way can be far off.", "Tunnelling between branches is in the conductivity, and is left out of the shares of the heat and of the medians.", "The heat capacity and the diffusivity too are the vibrations' alone.", "Wavevectors q are in the reciprocal axes of the conventional cell.", "The values leave out spin–orbit coupling.", "The remaining notes are on the crystal's structure and ground state.", "The gap in r²SCAN is typically 20 to 30% too narrow, by our tests.", "r²SCAN can choose the wrong magnetic order, or give one to a crystal that really has none."], "caution": "Some of these results are doubtful; see the notes after them.", "values": {"conductivity_W_per_m_K": 1.3, "conductivity_by_axis_W_per_m_K": {"a": 1.4, "b": 1.4, "c": 1.2}, "principal_conductivities_W_per_m_K": [1.2, 1.4, 1.5], "isotopically_pure_conductivity_W_per_m_K": 1.3, "conductivity_in_100_nm_grains_W_per_m_K": 1.3, "conductivity_by_axis_within_one_100_nm_grain_W_per_m_K": {"a": 1.4, "b": 1.3, "c": 1.2}, "frequency_below_which_heat_is_carried_in_100_nm_grains_cm-1": {"50%": 73, "90%": 365}, "percent_of_heat_by_the_lowest_three_branches_in_100_nm_grains": 47, "lattice_thermal_diffusivity_mm2_per_s": 0.5, "isochoric_heat_capacity_MJ_per_m3_K": 2.7, "heat_carriers": {"median_free_path_nm": 1.7, "median_speed_km_per_s": 1.8, "median_lifetime_ps": 1.0, "percent_of_heat_capacity_that_carries_half_the_heat": 2.9}, "frequency_below_which_heat_is_carried_cm-1": {"50%": 67, "90%": 337}, "percent_of_heat_by_frequency_cm-1": {"0 to 50": 41, "50 to 100": 22, "100 to 150": 13, "150 to 200": 6, "200 to 250": 5, "250 to 300": 2, "300 to 350": 1, "350 to 400": 3, "400 to 450": 3, "over 450": 5}, "percent_of_heat_by_branch": {"1": 16, "2": 24, "3": 11, "4": 5, "5": 2, "6": 2, "7 to 48": 40}, "modes_that_carry_the_most_heat": [{"branch": 2, "at": "q = (0, 1/9, 0)", "equivalent_wavevectors": 2, "frequency_cm-1": 18, "speed_km_per_s": 2.7, "lifetime_ps": 24, "percent_of_heat": 3.6}, {"branch": 2, "at": "q = (0, 0, 1/7)", "equivalent_wavevectors": 2, "frequency_cm-1": 17, "speed_km_per_s": 3.1, "lifetime_ps": 15, "percent_of_heat": 3.0}, {"branch": 1, "at": "q = (1/3, 0, 0)", "equivalent_wavevectors": 2, "frequency_cm-1": 21, "speed_km_per_s": 1.9, "lifetime_ps": 22, "percent_of_heat": 2.3}, {"branch": 2, "at": "q = (0, 1/9, 1/7)", "equivalent_wavevectors": 4, "frequency_cm-1": 29, "speed_km_per_s": 2.9, "lifetime_ps": 6.4, "percent_of_heat": 2.1}, {"branch": 2, "at": "q = (1/3, 1/9, −1/7)", "equivalent_wavevectors": 4, "frequency_cm-1": 33, "speed_km_per_s": 2.9, "lifetime_ps": 4.5, "percent_of_heat": 1.7}, {"branch": 1, "at": "q = (0, 0, 1/7)", "equivalent_wavevectors": 2, "frequency_cm-1": 13, "speed_km_per_s": 2.2, "lifetime_ps": 17, "percent_of_heat": 1.7}, {"branch": 2, "at": "q = (1/3, 0, 0)", "equivalent_wavevectors": 2, "frequency_cm-1": 28, "speed_km_per_s": 2.5, "lifetime_ps": 8.1, "percent_of_heat": 1.5}, {"branch": 3, "at": "q = (0, 0, 1/7)", "equivalent_wavevectors": 2, "frequency_cm-1": 32, "speed_km_per_s": 4.4, "lifetime_ps": 3.5, "percent_of_heat": 1.4}], "heat_capacity_weighted_anharmonic_linewidth_percent_of_frequency": 7.9, "cubic_forces_at_classical_thermal_displacements_percent_of_harmonic": 21, "four_phonon_percent_of_heat_carrying_phonons_scattering": 21, "tunnelling_percent_of_conductivity": 49}, "structure": {"cell": {"a": 12.011, "b": 5.507, "c": 7.67, "beta": 113.87}, "sites": [["Gd", "8f", 0.1426, 0.4878, 0.2624], ["Hf", "4a", 0, 0, 0], ["O", "4e", 0, 0.1704, 0.25], ["O", "8f", 0.0761, 0.3221, 0.9624], ["O", "8f", 0.1711, 0.1599, 0.6421]], "relaxed_in": "r²SCAN", "starting_structure": "a calculated one from the Alexandria database"}, "ground_state": {"method": "r²SCAN", "program": "dft", "energy_above_hull_meV_per_atom": 60, "magnetic_order": "antiferromagnetic"}, "notes_on_the_results": {"notes": ["The direction of the lowest principal value lies along c.", "The conductivity would be 15% higher without four-phonon scattering, and unchanged in the relaxation-time approximation.", "Our own correction for the longest sound waves, which phono3py's mesh samples poorly, gives 6% of the conductivity.", "The grains' walls are taken to scatter every phonon. The conductivity in grains includes 0.65 W/(m K) of tunnelling, which was calculated again with the walls' scattering added to the modes' widths. The values by axis within one grain include tunnelling.", "Tunnelling isn't calculated again for the mean values without four-phonon scattering and with one isotope of each element, but is held at 0.65 W/(m K).", "By the fitted force constants, the lowest optical mode at Γ is 60 cm⁻¹, with 88% of its kinetic energy on Gd and 12% on O; and the lowest mode of the waves that double the cell, at the zone-boundary point q = (1, 0, 0), is 35 cm⁻¹, moving the atoms mostly along c, with 66% of its kinetic energy on Gd and 24% on Hf. Under 40 cm⁻¹ the fit can be off by tens of cm⁻¹, and can hide a weak instability. A mode can be low because its atoms are heavy, so these shares needn't show which atom is held most loosely.", "At 600 K its phonons are strongly damped. Heat then also shifts their frequencies, which is left out, and can change the value by a third or more.", "A separate calculation of its harmonic spectrum, by frozen waves, found no imaginary mode at its own wavevectors.", "The remaining notes are on the crystal's structure and ground state.", "Another structure of this formula, one from the Materials Project in space group Pnma, lies 11 meV per atom below the crystal."]}, "run_times": {"this_property": ["Drawing of randomly displaced supercells: 2 s on 4 vCPUs (AMD EPYC).", "r²SCAN single point, 90 runs (spin-polarised): from 16 s (64 atoms, 4 k-points) to 66 s (80 atoms, 9 k-points) on 16 vCPUs, summing to 45 min.", "PBEsol single point (16 atoms, 36 k-points, spin-polarised): 23 s on 4 vCPUs (AMD EPYC).", "PBEsol single point (16 atoms, 200 k-points, spin-polarised): 34 s on 16 vCPUs (Intel Xeon).", "PBEsol relaxation (16 atoms, 36 k-points, spin-polarised, 6 steps): 14 s on 16 vCPUs (AMD EPYC).", "PBEsol single point with band energies, 2 runs (16 atoms, 200 k-points, spin-polarised): 28 s (bands at 53 k-points) and 40 s (bands at 158 k-points) on 16 vCPUs.", "PBEsol DFPT permittivity and Born charges with their ground state (16 atoms, 45 k-points, further k-points of its own for the field's response, spin-polarised): 57 s on 16 vCPUs (AMD EPYC).", "phono3py and FourPhonon, phonon Boltzmann transport with three-phonon scattering and randomly sampled four-phonon processes, after a fit of force constants to given forces (16 atoms, 378 three-phonon q-points): 3.5 min on 16 vCPUs (AMD EPYC).", "Together these used 14 vCPU-hours."]}}